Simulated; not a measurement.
{"property": "adsorption energy", "adsorbate": "BuPO3H2", "adsorbate_name": "butylphosphonic acid", "adsorbate_formula": "C4H11O3P", "surface": "α-cristobalite SiO₂(101) with 4.9 single silanols per nm²", "series": ["Adsorption of butyl compounds, BuX, on α-cristobalite SiO₂(101) with 4.9 single silanols per nm², changing the head group X", "Adsorption of BuPO3H2 on hydroxylated crystalline oxides, changing the oxide", "Adsorption of BuPO3H2 on the metals, nitrides and oxides that meet in selective deposition, changing the surface"], "definition": "The energy of the slab with one adsorbate, less those of the relaxed clean slab and the free adsorbate, so that a negative one means binding. It has no zero-point, thermal or spin–orbit term.", "method": "Plane-wave PAW DFT, with a dipole correction and Gaussian smearing of 0.01 eV, extrapolated to none. r²SCAN+rVV10 relaxed the slabs at a cutoff of 570 eV with the Γ point. rev-vdW-DF2, RPBE-D3, HSE06-D3 and ωB97M-V are self-consistent single points on those structures, at 510 eV (570 for ωB97M-V). D3 is the dftd3 library's, with zero damping for RPBE and Becke–Johnson damping for HSE06. The free adsorbate is in a box, at Γ, relaxed from a conformer that the learned potential OrbMol chose. The DFT code's cutoffs are the middle of a smooth edge, and its single points have its search for lower electronic states. The slab's runs have no spin, and that with the adsorbate was tested for a magnetic state.", "slab": "The slab was cut from the bulk crystal, with two sheets of tetrahedra. Its lowest layers are held at the bulk's places, and their cut bonds are capped with H. Its top was annealed with the learned potential PET-MAD-S 1.6, and r²SCAN+rVV10 then chose among several forms. Its cell has 64 O, 32 Si and 16 H, and one adsorbate on one side, which is 0.61 per nm².", "search": "The learned potential PET-MAD with D3 and another learned potential proposed poses from 240 starts and 48 further moves. DFT took a few steps in 10 trials, and went on to relax 5. The search was for the whole molecule, and didn't look for its reactions, whose products may lie much lower. Starts were put in contact, so a barrier may lie between the gas and a structure here.", "known_errors": "Against 14 measured energies of small molecules on hydroxylated silica, r²SCAN+rVV10 failed our check. It missed them by 0.51 eV on average (95% of their mean), mostly binding too strongly, and changes between like cases by 0.30 eV (326%). The other methods' errors in the energies were 83% in rev-vdW-DF2, 78% in RPBE-D3, 101% in HSE06-D3 and 93% in ωB97M-V. All but one of those cases set a powder against the best site of a small patch of glass, which has deep hollows and strained Si. They leave out additions across a Si–O bond, by a rule made after the first results. On quartz, the one crystal, r²SCAN+rVV10's error was 5%. None of those adsorbates had P. In 76 adsorptions of molecules on silicon and, less often, its oxide and nitride, mostly weak ones, the mean differences from our values corrected to CCSD(T) were 8% (0.05 eV) for r²SCAN+rVV10, 10% for rev-vdW-DF2, 12% for ωB97M-V, 15% for RPBE-D3 and 17% for HSE06-D3. In 70 random cases, two searches that were at least as thorough as this one differed by over 0.05 eV in five (by up to 1.2 eV, or about 50%), and in a sixth only one of them found a minimum with the molecule whole. So a lower structure is missed in a few per cent or more. In 25 cases, 1.3 to 2 times the area moved the energy by 0.02 eV on average (1%), and 0.19 at most. In 27 cases on nine crystalline faces, a slab half as thick again moved it by 0.01 eV on average (1%) and 0.08 at most, but on rutile TiO₂(110) the thickness moved it by up to 0.3 eV (12%).", "adsorption_energy_eV": {"r²SCAN+rVV10": -1.4, "rev-vdW-DF2": -1.3, "RPBE-D3": -1.17, "HSE06-D3": -1.44, "ωB97M-V": -1.34}, "agreement": "The 5 functionals agree on the sign. They span 0.27 eV, or 19% of r²SCAN+rVV10's value.", "log10_of_the_desorption_rate_per_s": {"about": "Only an estimate, which takes the binding energy for the barrier. Its prefactor of 1e16 per second is assumed, and could be off by two or three powers of ten. Each 0.1 eV of error in the energy is about another, and r²SCAN+rVV10 mostly binds too strongly, so the true rate is probably higher, and may lie outside the range. A reaction may come first.", "150 °C": {"r²SCAN+rVV10": -1, "range_over_the_functionals": [-1, 2]}, "300 °C": {"r²SCAN+rVV10": 4, "range_over_the_functionals": [3, 6]}}, "in_r²SCAN+rVV10": {"geometry": {"about": "A bond here is a distance within 0.4 Å of the sum of two covalent radii, or 0.3 Å with H.", "binding": "No atom of it is within bonding distance of the surface. It donates 2 hydrogen bonds and accepts 2 hydrogen bonds.", "hydrogen_bonds_ang": [{"surface O–H···O": 1.6}, {"adsorbate O–H···O": 1.65}, {"surface O–H···O": 1.78}, {"adsorbate O–H···O": 1.92}], "height_of_its_lowest_O_over_the_outermost_O_ang": 1.09, "its_most_changed_bonds_free_and_adsorbed_ang": {"P–O": [[1.601, 1.569], [1.468, 1.494], [1.604, 1.582]], "O–H": [[0.964, 0.993], [0.963, 0.975]]}, "largest_move_in_the_slab_but_for_H_ang": {"O": 0.38}, "shortest_distance_to_its_periodic_images_ang": 7.91}, "parts_of_the_energy_eV": {"straining_the_slab": 0.4, "straining_the_adsorbate": 0.22, "joining_the_two_in_those_shapes": -2.02}, "rVV10's_term_within_the_whole_eV": -0.3, "bader_charges_e": {"net_on_the_adsorbate's_atoms": 0.02, "at_its_closest_bonds_before_and_after": {"surface O (which had bonds to 1 H and 1 Si)": [-1.46, -1.46], "surface H (which had bonds to 1 O)": [0.62, 0.66], "adsorbate O (which had bonds to 1 P)": [-1.54, -1.54], "adsorbate H (which had bonds to 1 O)": [0.61, 0.67]}}, "dipole_of_the_free_adsorbate_debye": 1.45, "shift_of_the_vacuum_level_on_adsorption_eV": -0.31, "other_relaxed_structures": [{"binding": "No atom of it is within bonding distance of the surface. It donates 1 hydrogen bond and accepts 2 hydrogen bonds.", "energy_from_the_same_zero_eV": -1.39}], "structure": {"about": "In Å, from the slab's nearest atom, with z along the outward normal.", "cell_ang": [[12.857, 0.0, 0.0], [-2.052, 12.692, 0.0], [0.0, 0.0, 32.0]], "adsorbate": ["C -2.48 0.93 3.52", "C -1.22 0.22 3.03", "C -1.10 -1.18 3.62", "C 0.21 -1.91 3.28", "P 0.55 -2.10 1.54", "O 1.03 -0.86 0.87", "O 1.57 -3.28 1.41", "O -0.84 -2.62 0.98", "H -3.37 0.37 3.25", "H -2.47 1.03 4.61", "H -2.56 1.93 3.09", "H -0.33 0.80 3.29", "H -1.25 0.16 1.94", "H -1.17 -1.13 4.71", "H -1.94 -1.79 3.28", "H 1.07 -1.37 3.69", "H 0.22 -2.91 3.71", "H 2.28 -3.14 0.73", "H -0.82 -3.13 0.15"], "nearest_atoms_of_the_slab": ["H 0.00 0.00 0.00", "O 3.36 -2.99 -0.51", "H 2.40 0.07 0.19", "O -0.98 -4.04 -1.53", "H 4.27 -2.77 -0.26", "O -0.58 0.45 -0.67", "O 3.13 0.63 -0.12", "Si 0.08 -3.26 -2.51", "O 0.17 -1.71 -2.10", "Si 3.11 -3.56 -2.03", "Si -2.23 -5.09 -1.65", "O 1.54 -3.88 -2.21", "O -2.54 -5.79 -0.22", "H -0.60 2.67 -0.22", "Si -0.69 -0.33 -2.09", "O -3.56 -4.25 -2.02", "H -3.17 3.39 -0.23", "O -2.20 -0.80 -2.43", "H -2.14 -6.65 -0.05", "O 3.90 -4.95 -2.20", "Si 3.19 1.27 -1.59"]}}, "orbital_levels_from_the_vacuum_eV": {"about": "A thin slab's edges differ from a thick crystal's, and may be those of either face. An empty level within 1.2 eV of the vacuum is left out.", "r²SCAN+rVV10": {"clean_slab_over_the_whole_zone": {"highest_filled": -8.31, "lowest_empty": -1.59}, "free_adsorbate": {"highest_filled": -7.17}, "with_the_adsorbate_on_the_mesh": {"highest_filled": -7.51, "lowest_empty": -1.28, "shares_of_those_on_the_adsorbate": [0.88, 0.08]}}, "HSE06": {"clean_slab_over_the_whole_zone": {"highest_filled": -9.17, "lowest_empty": -1.4}, "free_adsorbate": {"highest_filled": -8.02}, "with_the_adsorbate_on_the_mesh": {"highest_filled": -8.29, "shares_of_those_on_the_adsorbate": [0.93]}}}, "runs_below": "They are those on the slab with its adsorbate, and any that ran out of memory. The references' had like inputs, and are left out with their warnings. The first steps were stopped after six on purpose, which the DFT code can call a failure.", "run_times": ["relaxations with a learned potential, and not DFT (131 atoms): 41 s on one shared H100.", "search for poses with the learned potential PET-MAD-S 1.6.0 and D3 (131 atoms): 1,809 s on 16 vCPUs (AMD EPYC).", "r²SCAN+rVV10 first steps from several poses in the DFT code, 3 runs (131 atoms): 224 to 454 s each on 8 vCPUs (AMD EPYC).", "r²SCAN+rVV10 relaxation, 5 runs (131 atoms): 154 to 428 s each on 8 vCPUs (AMD EPYC).", "run in the DFT code that needed more memory, 2 runs: 122 to 126 s each on 8 vCPUs (AMD EPYC).", "r²SCAN+rVV10 single point, 2 runs (131 atoms): 81 to 141 s each on 16 vCPUs (AMD EPYC).", "rev-vdW-DF2 and RPBE single points (131 atoms): 55 s on 8 vCPUs (AMD EPYC).", "HSE06 single point (131 atoms): 14 s on one H200.", "ωB97M-V single point (131 atoms): 20 s on one H200."]}